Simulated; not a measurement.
{"formula": "Ba2PdH4", "space_group": "Pnma", "property": "lattice thermal conductivity", "of": {"temperature_K": 600}, "method": {"name": "the phonons' Boltzmann equation with three-phonon, four-phonon and isotope scattering, and wave-like tunnelling between branches, on forces from r²SCAN", "program": "The DFT code, phono3py 4.13 and FourPhonon 1.3, with our own scripts for the force constants", "known_error": "In our tests near 300 K, some in PBEsol, crystals that were too anharmonic for this method or had imaginary modes came out at 0.3 to 4 times the measured value."}, "notes": ["The crystal is taken as perfectly ordered, and any mixing of its elements on one kind of site, as in a solid solution, would usually lower the conductivity, and greatly if their masses differ widely.", "An element's sites are numbered in the order in which the structure lists them.", "Wavevectors q are in the reciprocal axes of the conventional cell.", "The remaining notes are on the crystal's structure and ground state.", "The gap in r²SCAN is typically 20 to 30% too narrow, by our tests."], "caution": "Some of these results are doubtful; see the notes after them.", "structure": {"cell": {"a": 8.052, "b": 5.775, "c": 10.183}, "sites": [["Ba", "4c", 0.0131, 0.25, 0.1668], ["Ba", "4c", 0.3539, 0.25, 0.9034], ["Pd", "4c", 0.259, 0.25, 0.5804], ["H", "4c", 0.1715, 0.25, 0.4196], ["H", "4c", 0.4764, 0.25, 0.6112], ["H", "8d", 0.1787, 0.5048, 0.6561]], "relaxed_in": "r²SCAN", "starting_structure": "a calculated one from the Materials Project"}, "values": {"conductivity_W_per_m_K": null}, "ground_state": {"method": "r²SCAN", "program": "dft", "energy_above_hull_meV_per_atom": 0, "magnetic_order": "none"}, "notes_on_the_results": {"notes": ["The conductivity isn't settled, since in displacements as large as thermal motion's at 600 K the cubic forces are 42.4% of the harmonic ones, and we trust force constants of the lattice at rest only up to 30%. The fitted force constants give no imaginary phonon.", "Its phonons' widths are on average 39.1% of their frequencies, counting none as over 100%, where we trust this perturbation theory only up to 8%. Without four-phonon scattering, whose calculated rates are unsure once they are so high, the mean width would be 17.6%. The solution itself came to 0.91 W/(m K), as a mean over directions. That and the figures below may be far off, and count as no values. In our tests, crystals that were too anharmonic mostly came out at 0.4 to 0.9 times their measured conductivities, but CuI at 4 times. The force constants were fitted to the forces in 50 randomly displaced supercells, with Born charges found by perturbation theory with r²SCAN.", "By direction, the solution came to 0.88 W/(m K) along a, 0.98 along b and 0.89 along c.", "The heat capacity is 2.10 MJ/(m³ K). In displacements as large as classical thermal motion's, the cubic forces are 42% of the harmonic ones. The strongest bonds set that figure, which says little of a loosely held atom. Over all the modes, most of which carry little heat, the phonons' widths are on average 39.1% of their frequencies, and would be 17.6% without four-phonon scattering. Four-phonon collisions make 25% of the scattering of those that carry the heat.", "Half of the heat is carried by phonons below 33 cm⁻¹, and nine tenths below 78, in a spectrum that reaches 1340 and whose widest gap runs from 625 to 1205. Half is carried by free paths of over 13 nm, in modes that hold 0.53% of the heat capacity. Half is carried by phonons that are faster than 1.9 km/s, and half by those that live longer than 5.4 ps. These medians follow whichever modes still carry the heat, so more scattering can raise them.", "By frequency, 20% of the heat is carried below 20 cm⁻¹, and from there, in steps of 10 cm⁻¹, the shares are 24, 18, 12, 8, 4, 3, 4 and 2%, with 4% above 100. By branch, counted from the lowest at each wavevector, the first 6 carry 23, 27, 21, 4, 5 and 1%, and the other 78 together 18%.", "These are the 8 modes with the largest shares of the heat on this mesh of 225 wavevectors, each with its number of equivalent wavevectors, its frequency, speed and lifetime, and their joint share: branch 1 at q = (0, 1/9, 0), ×2, 14 cm⁻¹, 2.1 km/s, 42 ps, 3.8%; branch 2 at q = (0, 0, 1/5), ×2, 14 cm⁻¹, 2.1 km/s, 37 ps, 3.4%; branch 3 at q = (1/5, 1/9, 1/5), ×8, 42 cm⁻¹, 3.0 km/s, 4.8 ps, 3.2%; branch 2 at q = (1/5, 0, 0), ×2, 17 cm⁻¹, 2.0 km/s, 27 ps, 3.1%; branch 3 at q = (1/5, 1/9, 0), ×4, 37 cm⁻¹, 3.2 km/s, 6.6 ps, 3.0%; branch 2 at q = (1/5, 0, 1/5), ×4, 22 cm⁻¹, 2.0 km/s, 17 ps, 3.0%; branch 3 at q = (0, 0, 1/5), ×2, 23 cm⁻¹, 3.5 km/s, 11 ps, 2.8%; branch 2 at q = (0, 1/9, 0), ×2, 14 cm⁻¹, 2.1 km/s, 31 ps, 2.8%. The modes nearest Γ also stand for the longer waves that the mesh misses, so their shares, and those of the lowest frequencies, depend on the mesh. The four-phonon rates are sampled at random, so the lifetime and share of a mode that is scattered mostly that way can be far off.", "It would be 26% higher without four-phonon scattering, the same with one isotope of each element, and the same by relaxation times, which treat every collision as resisting the flow. Tunnelling between modes gives 34% of it, or 0.31 W/(m K), which is left out of the shares of the heat above. Our own correction for the longest sound waves, which phono3py's mesh samples poorly, gives 12% of the conductivity. In grains of 100 nm, whose walls scatter every phonon, it is 0.81 W/(m K), or 89% as much. That includes 0.31 W/(m K) of tunnelling, which was calculated again with the walls' scattering added to the modes' widths. Of the heat in those grains, tunnelling aside, half is carried below 37 cm⁻¹ and nine tenths below 83, and the lowest three branches carry 67%. With tunnelling, the conductivity within such a grain is 0.78 W/(m K) along a, 0.86 along b and 0.78 along c. Tunnelling isn't calculated again for the mean values without four-phonon scattering and with one isotope of each element, but is held at 0.31 W/(m K).", "By the fitted force constants, the lowest optical mode at Γ is 49 cm⁻¹, moving the atoms mostly along a, with 69% of its kinetic energy on Ba (54% on Ba2 and 15% on Ba1) and 30% on Pd; and the lowest mode of the waves that double the cell, at q = (0, 0, 1/2), is 30 cm⁻¹, moving the atoms mostly along a, with 71% of its kinetic energy on Ba (39% on Ba2 and 32% on Ba1) and 28% on Pd. Under 40 cm⁻¹ the fit can be off by tens of cm⁻¹, and can hide a weak instability. A mode can be low because its atoms are heavy, so these shares needn't show which atom is held most loosely.", "At 600 K its phonons are strongly damped. Heat then also shifts their frequencies, which is left out, and can change the value by a third or more. The widths and the four-phonon share may be too high, and the conductivity too low, since the crystal has stiff bonds, with phonons up to 1340 cm⁻¹, and where such bonds swing, as in a molecular ion, this method can overstate four-phonon scattering. Hydrogen's zero-point motion is large, and its effect on the force constants is left out. In our test, r²SCAN gave LiH 1.5 times its measured conductivity, and NaH 3 times a pressed pellet's.", "A separate calculation of its harmonic spectrum, by frozen waves, found no imaginary mode at its own wavevectors."]}, "run_times": {"this_property": ["Drawing of randomly displaced supercells: 2 s on 4 vCPUs (AMD EPYC).", "r²SCAN single point, 54 runs: from 11 s (112 atoms, 4 k-points) to 55 s (140 atoms, 9 k-points) on 16 vCPUs (AMD EPYC), summing to 22 min.", "r²SCAN DFPT permittivity and Born charges with their ground state (28 atoms, 36 k-points, further k-points of its own for the field's response): 35 s on 16 vCPUs (AMD EPYC).", "phono3py and FourPhonon, phonon Boltzmann transport with three-phonon scattering and randomly sampled four-phonon processes, after a fit of force constants to given forces (28 atoms, 225 three-phonon q-points): 9.4 min on 16 vCPUs (AMD EPYC).", "Together these used 8.5 vCPU-hours."]}}